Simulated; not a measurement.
{"formula": "YBiV2O8", "space_group": "I-4m2", "property": "vacancy", "of": {"defect": "Bi vacancy", "charge": 0}, "method": {"name": "r²SCAN supercell, relaxed in a fixed cell", "program": "dft", "known_error": "In 25 pure metals the vacancy's energy was 0.3 eV from the measured one on average and up to 1.1 eV off, and five vacancies other than O's in compounds with a gap were 0.2 to 1.1 eV too low; no alloy or metallic compound was checked, and of magnetic compounds only two oxides, whose O vacancies were 0.3 and 0.9 eV too high."}, "notes": ["It is in a supercell of 72 atoms that repeats every 10.2 Å.", "In the compound the chemical potential of Bi is at most its element's, and wherever it is lower, the vacancy costs less by as much.", "Only the neutral defect was calculated, though in a crystal with a gap a charged one may cost less.", "The values leave out spin–orbit coupling."], "values": {"formation_energy_with_its_atom_put_in_its_element_eV": 8.42, "the_same_with_no_atom_moved_eV": 10.01, "element_as": "rhombohedral Bi (space group R-3m)", "change_of_net_moment_muB": 1.0}, "structure": {"cell": {"a": 7.219, "c": 6.362}, "sites": [["Y", "2a", 0, 0, 0], ["Bi", "2c", 0, 0.5, 0.25], ["V", "2b", 0, 0, 0.5], ["V", "2d", 0, 0.5, 0.75], ["O", "8i", 0.1795, 0, 0.6749], ["O", "8i", 0.3148, 0, 0.0816]], "relaxed_in": "r²SCAN", "starting_structure": "a calculated one from the Materials Project"}, "ground_state": {"method": "r²SCAN", "program": "dft", "energy_above_hull_meV_per_atom": 5, "magnetic_order": "none"}, "notes_on_the_results": {"notes": ["Relaxing moves the nearest atoms: 8 O by between 0.83 Å inwards and 0.47 Å outwards. That counts only the distance from the site, and the whole move is up to 1.64 Å. The distances that shorten by 0.4 Å or more, to under 3.6 Å, are 1 O–V from 3.88 to 1.87 Å, 1 V–V from 3.94 to 3.01 Å, 1 O–O from 2.77 to 1.32 Å, 1 O–V from 4.33 to 2.81 Å, 2 O–V from 3.50 to 3.04 Å, 1 O–V from 3.86 to 3.15 Å and 11 more, which may include new bonds. Further out, 1 V and 1 O move by 0.8 to 1.1 Å.", "The crystal's gap in r²SCAN is 3.06 eV, and the vacancy leaves 1.0 empty states in it, about 1.6 eV above the valence band.", "A learned potential (PET-OMat) gave DFT its first guess. It also pushed the atoms around this vacancy to look for other minima, and the lowest that it reached in that way led DFT to a higher form. Six further starting structures for DFT had a new bond between two of the vacancy's anions, or one anion moved into the empty site. One of the first kind gave the lowest form. Also relaxed: the same site from a starting structure with an anion in the empty site, 0.06 eV higher (its largest move is O's 1.60 Å and its shortest new contact is O–O at 1.32 Å); the same site from a starting structure with bonded anions, 0.13 eV higher (its largest move is O's 2.63 Å and its shortest new contact is O–O at 1.33 Å); the same site from a pushed guess, 0.16 eV higher (its largest move is O's 1.24 Å and its shortest new contact is O–O at 1.43 Å); the same site from a starting structure with bonded anions, 0.63 eV higher; the same site from its first guess, 0.85 eV higher.", "The remaining notes are on the crystal's structure and ground state.", "Without spin–orbit coupling, a wide gap in r²SCAN of an oxide of Bi is typically within about 10% of the measured edge of absorption."]}, "run_times": {"this_property": ["The learned potential PET-OMat, relaxations of a supercell with a vacancy (71 atoms, 1 defect position): 2.5 min on 16 vCPUs (AMD EPYC).", "r²SCAN relaxation in a fixed cell, 17 runs (9 k-points): from 31 s (72 atoms, 9 steps) to 2.2 min (71 atoms, spin-polarised, 8 steps) on 16 vCPUs, summing to 22 min.", "r²SCAN single point, 21 runs (71 atoms, spin-polarised): from 21 s (9 k-points) to 96 s (16 k-points) on 16 vCPUs, summing to 12 min.", "r²SCAN single point, 2 runs (12 atoms): 6 s (54 k-points) and 6 s (96 k-points) on 4 vCPUs (AMD EPYC).", "Together these used 9.9 vCPU-hours.", "Its runs, timed or not, include those on the perfect crystal, but not any shared ones behind its element's energy."]}}